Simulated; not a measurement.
{"material": "amorphous SiO₂/largely crystalline HfO₂ with an oxide layer of 75% Te and 25% Zr", "family": "dipole layers between amorphous silica and largely crystalline hafnia", "design": {"dopant": "Te", "codopant": "Zr", "share": 25}, "added_cations_1e14_per_cm2": {"Te": 5.44, "Zr": 1.81}, "method": "Learned potentials made this structure. NEP89 quenched the two films, and PET-MAD relaxed them, and then, with every mass set to 25 u, melted the middle of the stack at 5000 K, held it at 3200 K for 4.5 ps, cooled it to 1400 K in 9 ps and then to 100 K, and relaxed it. r²SCAN at 500 eV (PAW, Γ point, dipole correction) then relaxed it for up to 12 steps, towards 0.12 eV/Å. Atoms tagged 0 stayed where the potentials put them, and those tagged 2 moved as one body. The undoped stacks' and crystalline oxides' values were calculated beforehand in the DFT code, with the same PAW files. A threshold shift is the vacuum step of a blank, which is the same stack with a layer of HfO₂, less this stack's.", "check_against_measurements": "This method missed its check: for six elements, differences between mean shifts were 0.32 V off, where 0.25 was allowed and predicting no change gives 0.44. That supports a large change's direction, and not its size. The other quantities are unchecked. No measured shift was compared for Te. No measured shift was compared for Zr.", "limits": "There is no silicon channel, gate metal or fixed charge, and the layer was put at the interface by hand. The potentials have no explicit long-range electrostatics. PET-MAD's energies favour large dipoles more than r²SCAN's do, so it probably exaggerates differences between layers. The slab's free faces can set its gap. The melt's height is fixed by an assumed volume for each oxide, which the added thickness mostly repeats.", "note": "This is one small glass. Its step scatters from glass to glass by 0.6 to 1.2 V, depending on the layer, so only the mean of many is a prediction. A state's shares are as the DFT code divides it among the atoms, and another division would give other shares.", "zero_of_the_shifts": "The blank only adds HfO₂ to HfO₂, which should shift nothing, yet its vacuum step lies 0.26 ± 0.05 V from that of the stack with no layer, for an unknown cause. So the zero of these shifts is unsure by about that much, and those from the blank were mostly more negative than the measured ones.", "threshold_shift_of_all_cells_V": {"mean": -0.697, "standard_error": 0.067, "cells": 126, "mean_from_the_stack_with_no_layer": -0.439}, "r2SCAN": {"vacuum_step_hafnia_less_silica_eV": -0.918, "slab_gap_eV": 3.889, "highest_filled_state_shares": {"O": 0.93, "Si": 0.0, "Hf": 0.05, "Zr": 0.0, "Te": 0.02}, "lowest_empty_state_shares": {"O": 0.44, "Si": 0.0, "Hf": 0.08, "Zr": 0.03, "Te": 0.44}, "threshold_shift_V": -0.058, "largest_force_left_eV_per_angstrom": 0.083, "dopants": {"Te": {"effective_coordination_number": 3.34, "oxygen_bond_angstrom": 1.927, "share_of_its_oxygens_on_Si": 0.05, "share_of_its_oxygens_on_Hf": 0.8}, "Zr": {"effective_coordination_number": 4.31, "oxygen_bond_angstrom": 2.009, "share_of_its_oxygens_on_Si": 0.56, "share_of_its_oxygens_on_Hf": 0.33}}, "Si_O_Si_bridges": 45, "oxygens_on_one_Si": 6, "O_O_bonds": 0}, "structure_from_the_learned_potentials": {"cell_angstrom": [10.5, 10.5, 30.0], "elements": "O O O O O O Si O Si Si Si O O O O O Si Si Si O O O O O O Si Si Si O O O Si O O O O Si O O O O Si O O O O Si Si O O Si Si O O Si O O O O O Si Si Si Si O O O Si O O O Si O O Hf O O Hf O Hf O O O Hf O Hf O O O O Hf O Hf Hf Hf Hf O O O O O O Hf O O O Hf O Hf O O O O Hf O O Hf Hf O O O Hf O O Hf O Hf O O O Hf Hf O O O Hf Hf O O O O Hf O O O Zr O Te O O Zr O Te Te Te O O O O O O O Te O Te O O O", "tags": "101110011011010001010010011000100001011110010000100011110011111001010101211122122221221112212111211211222111121122221212211221122111221221112221111111111111111111111111", "positions_angstrom": [[7.868, 2.661, 9.786], [5.072, 6.774, 6.532], [5.758, 5.912, 9.893], [7.824, 4.369, 11.716], [1.541, 8.341, 11.789], [7.881, 7.636, 6.195], [1.552, 8.604, 6.537], [5.817, 8.493, 10.729], [4.2, 5.51, 9.834], [4.148, 9.952, 6.37], [8.329, 0.09, 11.714], [1.849, 5.968, 12.585], [2.979, 3.093, 6.439], [3.607, 2.219, 12.482], [3.766, 5.393, 8.262], [9.77, 1.144, 8.627], [4.413, 2.364, 6.671], [5.721, 9.084, 12.238], [8.202, 1.289, 9.03], [3.972, 4.09, 10.589], [1.189, 4.68, 8.021], [5.832, 3.13, 6.363], [1.862, 0.331, 12.207], [2.469, 7.542, 7.402], [9.342, 5.638, 5.474], [1.961, 6.881, 11.25], [3.432, 0.695, 11.936], [9.357, 4.074, 5.92], [6.7, 7.83, 8.386], [0.802, 9.751, 7.401], [1.118, 6.585, 9.914], [0.252, 5.694, 8.882], [4.373, 0.968, 5.822], [9.897, 6.681, 7.882], [2.63, 5.498, 5.939], [7.977, 6.903, 10.616], [3.447, 0.871, 8.824], [8.331, 1.67, 12.141], [0.681, 9.875, 9.966], [5.942, 2.568, 11.564], [9.383, 6.027, 12.658], [7.42, 2.819, 6.643], [1.883, 1.278, 8.641], [4.942, 4.521, 13.019], [0.444, 3.66, 5.833], [4.423, 2.023, 8.259], [1.805, 4.212, 6.564], [0.62, 0.262, 8.64], [7.166, 9.808, 12.521], [3.784, 10.035, 7.962], [9.432, 7.019, 6.342], [6.34, 7.835, 6.809], [4.515, 10.146, 12.541], [9.716, 5.031, 9.99], [6.574, 7.313, 9.909], [3.479, 6.694, 10.698], [8.34, 2.939, 5.234], [7.462, 1.465, 7.576], [5.474, 7.848, 13.233], [3.749, 0.623, 10.363], [4.6, 3.393, 11.927], [8.783, 5.606, 11.211], [1.759, 6.213, 14.211], [3.541, 6.37, 6.987], [8.438, 3.956, 7.319], [7.951, 0.067, 10.1], [2.795, 9.296, 5.665], [7.508, 2.844, 11.342], [5.598, 9.187, 6.245], [9.798, 9.973, 12.117], [0.24, 7.899, 5.798], [0.824, 9.757, 11.554], [7.797, 3.087, 22.747], [8.838, 7.003, 18.77], [10.397, 8.278, 19.284], [6.971, 8.475, 16.888], [7.796, 10.088, 22.748], [3.958, 1.333, 23.244], [0.54, 7.945, 17.326], [1.293, 6.582, 24.34], [7.841, 1.335, 24.705], [10.325, 6.584, 22.946], [10.324, 3.084, 22.948], [2.451, 2.959, 20.71], [2.588, 4.833, 24.716], [1.293, 3.082, 24.34], [3.883, 10.25, 19.086], [3.711, 8.412, 21.191], [9.242, 6.94, 15.739], [7.84, 4.835, 24.703], [6.548, 3.082, 24.334], [1.24, 7.753, 14.521], [9.21, 4.834, 23.232], [2.512, 10.003, 20.608], [5.033, 1.396, 19.366], [7.656, 9.874, 20.667], [0.147, 1.333, 24.76], [9.102, 1.494, 21.035], [9.044, 8.239, 21.085], [5.401, 1.332, 24.766], [0.851, 3.505, 19.539], [6.568, 8.331, 20.419], [1.294, 10.082, 24.34], [0.146, 4.834, 24.762], [2.547, 6.586, 22.758], [1.237, 8.36, 20.771], [7.355, 2.882, 17.164], [8.822, 4.825, 21.027], [7.643, 6.56, 17.074], [10.323, 10.082, 22.949], [2.48, 4.578, 17.518], [3.75, 1.305, 21.128], [5.071, 10.083, 22.953], [6.547, 6.582, 24.333], [2.588, 1.336, 24.717], [5.4, 8.332, 24.765], [2.617, 6.772, 20.63], [9.211, 1.333, 23.232], [9.169, 10.052, 19.243], [2.546, 3.087, 22.757], [7.798, 6.587, 22.747], [7.604, 6.562, 20.46], [4.979, 4.562, 17.148], [2.588, 8.335, 24.714], [3.96, 8.332, 23.243], [6.326, 0.563, 17.889], [4.89, 4.937, 19.236], [5.4, 4.833, 24.765], [7.84, 8.334, 24.702], [6.292, 3.094, 18.903], [2.765, 10.324, 17.312], [7.6, 3.243, 20.612], [0.146, 8.332, 24.762], [5.071, 3.083, 22.953], [6.255, 4.851, 20.823], [6.548, 10.082, 24.334], [9.211, 8.333, 23.232], [8.228, 4.574, 16.67], [4.359, 9.448, 16.424], [6.806, 6.028, 15.128], [5.072, 6.582, 22.951], [3.958, 4.832, 23.244], [2.546, 10.089, 22.758], [3.363, 4.844, 21.086], [5.744, 2.477, 15.906], [5.144, 6.143, 14.126], [1.393, 9.913, 18.796], [6.153, 10.048, 16.294], [8.694, 2.726, 18.883], [6.565, 6.024, 18.666], [9.155, 5.307, 14.541], [3.867, 6.589, 19.172], [10.062, 1.864, 15.286], [10.155, 1.408, 19.379], [0.733, 4.788, 18.064], [6.538, 1.143, 20.648], [0.533, 2.648, 16.648], [1.239, 1.244, 20.728], [3.263, 6.109, 14.812], [0.66, 5.204, 14.813], [3.537, 1.674, 17.232], [1.007, 6.246, 19.384], [3.982, 3.284, 16.21], [8.521, 1.4, 16.326], [0.03, 8.655, 15.678], [3.867, 3.071, 19.348], [9.18, 3.302, 14.415], [1.389, 10.089, 15.901]]}, "structure_after_r2SCAN": {"cell_angstrom": [10.5, 10.5, 30.0], "elements": "O O O O O O Si O Si Si Si O O O O O Si Si Si O O O O O O Si Si Si O O O Si O O O O Si O O O O Si O O O O Si Si O O Si Si O O Si O O O O O Si Si Si Si O O O Si O O O Si O O Hf O O Hf O Hf O O O Hf O Hf O O O O Hf O Hf Hf Hf Hf O O O O O O Hf O O O Hf O Hf O O O O Hf O O Hf Hf O O O Hf O O Hf O Hf O O O Hf Hf O O O Hf Hf O O O O Hf O O O Zr O Te O O Zr O Te Te Te O O O O O O O Te O Te O O O", "tags": "101110011011010001010010011000100001011110010000100011110011111001010101211122122221221112212111211211222111121122221212211221122111221221112221111111111111111111111111", "positions_angstrom": [[7.874, 2.66, 9.785], [5.072, 6.774, 6.532], [5.776, 5.891, 9.882], [7.86, 4.361, 11.723], [1.566, 8.328, 11.754], [7.881, 7.636, 6.195], [1.552, 8.604, 6.537], [5.826, 8.473, 10.725], [4.215, 5.5, 9.826], [4.148, 9.952, 6.37], [8.342, 0.073, 11.7], [1.931, 5.922, 12.529], [2.979, 3.093, 6.439], [3.619, 2.204, 12.468], [3.766, 5.393, 8.262], [9.77, 1.144, 8.627], [4.413, 2.364, 6.671], [5.741, 9.067, 12.232], [8.202, 1.289, 9.03], [3.977, 4.077, 10.569], [1.189, 4.68, 8.021], [5.832, 3.13, 6.363], [1.88, 0.312, 12.201], [2.469, 7.542, 7.402], [9.342, 5.638, 5.474], [1.987, 6.871, 11.223], [3.448, 0.676, 11.93], [9.357, 4.074, 5.92], [6.7, 7.83, 8.386], [0.802, 9.751, 7.401], [1.112, 6.582, 9.906], [0.252, 5.694, 8.882], [4.373, 0.968, 5.822], [9.897, 6.681, 7.882], [2.63, 5.498, 5.939], [7.99, 6.886, 10.596], [3.447, 0.871, 8.824], [8.338, 1.65, 12.124], [0.688, 9.873, 9.96], [5.956, 2.569, 11.554], [9.484, 6.031, 12.575], [7.42, 2.819, 6.643], [1.883, 1.278, 8.641], [4.935, 4.516, 12.994], [0.444, 3.66, 5.833], [4.423, 2.023, 8.259], [1.805, 4.212, 6.564], [0.62, 0.262, 8.64], [7.191, 9.781, 12.511], [3.784, 10.035, 7.962], [9.432, 7.019, 6.342], [6.34, 7.835, 6.809], [4.538, 10.133, 12.532], [9.716, 4.998, 9.952], [6.584, 7.296, 9.904], [3.496, 6.708, 10.642], [8.34, 2.939, 5.234], [7.462, 1.465, 7.576], [5.516, 7.841, 13.242], [3.761, 0.61, 10.356], [4.604, 3.382, 11.908], [8.81, 5.592, 11.179], [1.818, 6.178, 14.152], [3.541, 6.37, 6.987], [8.438, 3.956, 7.319], [7.957, 0.056, 10.088], [2.795, 9.296, 5.665], [7.522, 2.838, 11.346], [5.598, 9.187, 6.245], [9.812, 9.957, 12.105], [0.24, 7.899, 5.798], [0.841, 9.74, 11.544], [8.039, 2.851, 22.555], [9.02, 6.813, 18.6], [10.631, 8.039, 19.116], [7.028, 8.317, 16.796], [8.038, 9.852, 22.556], [4.2, 1.098, 23.052], [0.703, 7.764, 17.128], [1.535, 6.346, 24.148], [8.082, 1.1, 24.513], [10.567, 6.348, 22.754], [10.566, 2.848, 22.756], [2.657, 2.72, 20.518], [2.83, 4.597, 24.524], [1.535, 2.846, 24.148], [4.082, 10.077, 18.853], [3.941, 8.182, 20.98], [9.308, 6.875, 15.612], [8.082, 4.599, 24.511], [6.789, 2.846, 24.142], [1.237, 7.707, 14.357], [9.452, 4.598, 23.04], [2.747, 9.766, 20.408], [5.261, 1.173, 19.203], [7.895, 9.643, 20.494], [0.389, 1.097, 24.568], [9.336, 1.274, 20.83], [9.284, 8.019, 20.898], [5.643, 1.096, 24.574], [1.077, 3.322, 19.347], [6.796, 8.112, 20.282], [1.535, 9.846, 24.148], [0.388, 4.598, 24.57], [2.789, 6.35, 22.566], [1.461, 8.128, 20.609], [7.494, 2.728, 16.979], [9.059, 4.595, 20.823], [7.76, 6.421, 16.963], [10.565, 9.847, 22.757], [2.672, 4.36, 17.325], [3.971, 1.07, 20.941], [5.313, 9.847, 22.761], [6.789, 6.346, 24.141], [2.83, 1.1, 24.525], [5.642, 8.096, 24.573], [2.844, 6.546, 20.436], [9.452, 1.097, 23.04], [9.407, 9.842, 19.045], [2.787, 2.852, 22.565], [8.04, 6.351, 22.555], [7.821, 6.336, 20.307], [5.181, 4.34, 16.984], [2.83, 8.099, 24.522], [4.202, 8.097, 23.051], [6.507, 0.411, 17.657], [5.088, 4.692, 19.093], [5.642, 4.597, 24.573], [8.081, 8.098, 24.51], [6.487, 2.893, 18.75], [2.924, 10.151, 17.103], [7.834, 3.025, 20.433], [0.388, 8.096, 24.57], [5.313, 2.847, 22.761], [6.474, 4.605, 20.683], [6.789, 9.846, 24.142], [9.453, 8.097, 23.04], [8.345, 4.436, 16.478], [4.513, 9.333, 16.155], [6.882, 5.941, 15.028], [5.314, 6.346, 22.759], [4.2, 4.596, 23.052], [2.787, 9.853, 22.566], [3.596, 4.605, 20.879], [5.868, 2.266, 15.734], [5.184, 6.12, 14.123], [1.614, 9.653, 18.618], [6.315, 9.879, 16.084], [8.884, 2.492, 18.673], [6.75, 5.806, 18.554], [9.241, 5.225, 14.426], [4.073, 6.348, 18.968], [10.217, 1.787, 15.042], [10.357, 1.175, 19.159], [0.935, 4.571, 17.87], [6.77, 0.898, 20.46], [0.68, 2.552, 16.401], [1.445, 1.007, 20.501], [3.3, 6.113, 14.802], [0.739, 5.15, 14.749], [3.599, 1.514, 16.978], [1.223, 6.046, 19.167], [4.133, 3.111, 16.021], [8.673, 1.321, 16.06], [0.089, 8.567, 15.578], [4.054, 2.82, 19.142], [9.34, 3.234, 14.213], [1.466, 9.978, 15.763]]}, "run_times": ["melt and quench of 2 cells with the learned potential PET-MAD, 64 runs (168 atoms): 2,189 to 7,628 s each on 4 vCPUs (AMD EPYC, Intel Xeon).", "r²SCAN relaxation, 128 runs (168 atoms): 124 to 956 s each on 16 vCPUs (AMD EPYC, Intel Xeon).", "HSE06 single point, 3 runs (168 atoms): 392 to 545 s each on 16 vCPUs (AMD EPYC)."]}